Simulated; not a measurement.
{"formula": "La3FeO7", "space_group": "Cmcm", "property": "lattice thermal conductivity", "of": {"temperature_K": 600}, "method": {"name": "the phonons' Boltzmann equation with three-phonon, four-phonon and isotope scattering but none by electrons or spins, and wave-like tunnelling between branches, on forces from r²SCAN+U", "program": "The DFT code, phono3py 4.13 and FourPhonon 1.3, with our own scripts for the force constants", "known_error": "In our tests near 300 K, some in PBEsol, crystals that were too anharmonic for this method or had imaginary modes came out at 0.3 to 4 times the measured value."}, "notes": ["The crystal is taken as perfectly ordered, and any mixing of its elements on one kind of site, as in a solid solution, would usually lower the conductivity, and greatly if their masses differ widely.", "The forces are those of the ferromagnetic state that was calculated, at 0 K. Heat that the spins carry is left out, and so is their scattering of phonons. That scattering would lower the lattice's part, above all where the spins are disordered. In r²SCAN+U the crystal has no gap, or one of under 0.1 eV. Heat that electrons carry, which is most of a good metal's, is left out, and so is their scattering of phonons. In our test, InAs, InSb and black phosphorus, whose calculated gaps are under 0.1 eV, came within 13% of their measured conductivities. Cu, TiC and θ-TaN came within 15% of the lattice's part in published calculations that have that scattering, but W was 4 times as high. Al was about 2 to 3.5 times as high as published even without it. TiN, HfN, TaC and NbC, which were checked for their high values, were 4 to 9 times as high as published lattice parts.", "An element's sites are numbered in the order in which the structure lists them.", "The supercells' electrons are smeared by 0.2 eV, which weakens any anomaly that comes from the Fermi surface.", "Wavevectors q are in the reciprocal axes of the conventional cell.", "The remaining notes are on the crystal's structure and ground state.", "r²SCAN+U can choose the wrong magnetic order, or give one to a crystal that really has none."], "caution": "Some of these results are doubtful; see the notes after them.", "structure": {"cell": {"a": 11.216, "b": 7.284, "c": 7.57}, "sites": [["La", "4a", 0, 0, 0], ["La", "8g", 0.2144, 0.3305, 0.25], ["Fe", "4b", 0, 0.5, 0], ["O", "4c", 0, 0.4233, 0.25], ["O", "8g", 0.1303, 0.0363, 0.25], ["O", "16h", 0.1192, 0.3244, 0.5403]], "relaxed_in": "r²SCAN+U (U = 2.5 eV on Fe)", "starting_structure": "a guess, made by putting other elements into another crystal's structure, and relaxing or resizing it with learned potentials"}, "values": {"conductivity_W_per_m_K": null}, "ground_state": {"method": "r²SCAN+U", "program": "dft", "energy_above_hull_meV_per_atom": 99, "magnetic_order": "ferromagnetic", "kind_of_order_is_decided_in_this_method": false}, "notes_on_the_results": {"notes": ["The conductivity isn't settled, since at 600 K the calculated widths of its phonons are on average 18.2% of their frequencies, counting none as over 100%, and we trust this perturbation theory only up to 8%. The fitted force constants give no imaginary phonon.", "The solution itself came to 0.95 W/(m K), as a mean over directions. That and the figures below may be far off, and count as no values. In our tests, crystals that were too anharmonic mostly came out at 0.4 to 0.9 times their measured conductivities, but CuI at 4 times. The force constants were fitted to the forces in 64 randomly displaced supercells, without the long-range forces of Born charges, which need a gap.", "By direction, the solution came to 0.87 W/(m K) along a, 0.85 along b and 1.12 along c.", "The heat capacity is 2.81 MJ/(m³ K). In displacements as large as classical thermal motion's, the cubic forces are 24% of the harmonic ones. The strongest bonds set that figure, which says little of a loosely held atom. Over all the modes, most of which carry little heat, the phonons' widths are on average 18.2% of their frequencies. Four-phonon collisions make 17% of the scattering of those that carry the heat.", "Half of the heat is carried by phonons below 80 cm⁻¹, and nine tenths below 406, in a spectrum that reaches 561. Half is carried by free paths of over 0.68 nm, in modes that hold 2.1% of the heat capacity. Half is carried by phonons that are faster than 2.2 km/s, and half by those that live longer than 0.42 ps. These medians follow whichever modes still carry the heat, so more scattering can raise them.", "By frequency, in steps of 50 cm⁻¹ from zero, the shares of the heat are 40, 13, 6, 5, 10, 5, 5, 4, 4 and 3%, with 3% above 500. By branch, counted from the lowest at each wavevector, the first 6 carry 18, 19, 4, 3, 3 and 3%, and the other 60 together 50%.", "These are the 8 modes with the largest shares of the heat on this mesh of 350 wavevectors, each with its number of equivalent wavevectors, its frequency, speed and lifetime, and their joint share: branch 1 at q = (0, 1/7, 0), ×2, 18 cm⁻¹, 2.7 km/s, 21 ps, 5.4%; branch 2 at q = (1/5, 0, 0), ×2, 19 cm⁻¹, 3.0 km/s, 16 ps, 4.6%; branch 2 at q = (1/5, 1/7, 0), ×4, 25 cm⁻¹, 2.8 km/s, 8.3 ps, 4.0%; branch 2 at q = (0, 0, 1/5), ×2, 26 cm⁻¹, 3.0 km/s, 5.9 ps, 2.8%; branch 1 at q = (0, 0, 1/5), ×2, 23 cm⁻¹, 2.2 km/s, 9.0 ps, 2.4%; branch 1 at q = (1/5, 0, 1/5), ×4, 28 cm⁻¹, 2.3 km/s, 4.9 ps, 2.0%; branch 1 at q = (0, 1/7, 1/5), ×4, 32 cm⁻¹, 2.8 km/s, 3.1 ps, 2.0%; branch 2 at q = (0, 1/7, 0), ×2, 18 cm⁻¹, 2.8 km/s, 6.2 ps, 1.7%. The modes nearest Γ also stand for the longer waves that the mesh misses, so their shares, and those of the lowest frequencies, depend on the mesh. The four-phonon rates are sampled at random, so the lifetime and share of a mode that is scattered mostly that way can be far off.", "It would be 12% higher without four-phonon scattering, the same with one isotope of each element, and the same by relaxation times, which treat every collision as resisting the flow. Tunnelling between modes gives 63% of it, or 0.60 W/(m K), which is left out of the shares of the heat above. Our own correction for the longest sound waves, which phono3py's mesh samples poorly, gives 5% of the conductivity. In grains of 100 nm, whose walls scatter every phonon, it is 0.92 W/(m K), or 97% as much. That includes 0.60 W/(m K) of tunnelling, which was calculated again with the walls' scattering added to the modes' widths. Of the heat in those grains, tunnelling aside, half is carried below 102 cm⁻¹ and nine tenths below 416, and the lowest three branches carry 36%. With tunnelling, the conductivity within such a grain is 0.84 W/(m K) along a, 0.81 along b and 1.10 along c. Tunnelling isn't calculated again for the mean values without four-phonon scattering and with one isotope of each element, but is held at 0.60 W/(m K).", "By the fitted force constants, the lowest optical mode at Γ is 49 cm⁻¹, moving the atoms mostly along b, with 98% of its kinetic energy on La (96% on La1); and the lowest mode of the waves that double the cell, at q = (0, 0, 1/2), is 38 cm⁻¹, moving the atoms mostly along b, with 88% of its kinetic energy on La (54% on La1 and 34% on La2). Under 40 cm⁻¹ the fit can be off by tens of cm⁻¹, and can hide a weak instability. A mode can be low because its atoms are heavy, so these shares needn't show which atom is held most loosely.", "At 600 K its phonons are strongly damped. Heat then also shifts their frequencies, which is left out, and can change the value by a third or more.", "A separate calculation of its harmonic spectrum, by frozen waves, found no imaginary mode at its own wavevectors.", "The remaining notes are on the crystal's structure and ground state.", "The magnetic order is undecided, since the lowest states are too close to rank with confidence.", "The crystal comes out as a metal with its U, which suits insulators: a U favours moments, and an order of charges or orbitals that would open a gap can be missed."]}, "run_times": {"this_property": ["Drawing of randomly displaced supercells: 2 s on 4 vCPUs (AMD EPYC).", "r²SCAN+U single point, 68 runs (spin-polarised): from 73 s (66 atoms, 24 k-points) to 10 min (110 atoms, 48 k-points) on 16 vCPUs (AMD EPYC), summing to 3.2 h.", "phono3py and FourPhonon, phonon Boltzmann transport with three-phonon scattering and randomly sampled four-phonon processes, after a fit of force constants to given forces (22 atoms, 350 three-phonon q-points): 5.9 min on 16 vCPUs (AMD EPYC).", "Together these used 53 vCPU-hours."]}}